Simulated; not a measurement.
{"formula": "Rb3Ac3NpS8", "space_group": "R-3m", "property": "relaxed structure and formation energy", "method": {"name": "r²SCAN+rVV10", "program": "dft", "known_error": "On compounds of Pa to Cm in our tests, with or without rVV10, it missed over 50 measured formation enthalpies by 0.07 to 0.08 eV per atom and 147 volumes by 2.2% on average."}, "notes": ["A learned potential took the relaxation's first steps, and DFT finished it. No distortion of lower symmetry was looked for, except any that an order of spins or orbitals brings, so the crystal may be unstable against one.", "The values with spin–orbit coupling rest on a further run, with no atom moved and the spins started along c. All the others leave it out. With Pa to Cm we haven't tested the coupling's effect on the formation energy against measurement, and it can differ much between functionals and between programs.", "The hull is built from a list of measured and predicted phases of these elements, in the same method. Most of those were relaxed by a learned potential and then loosely by DFT, which in a few left the potential's cell as it was.", "In our tests the cohesive energies of Th to Cm missed by up to 1 eV per atom.", "A label such as S1 counts that element's sites, in the structure's order.", "The formation energy is relative to bcc Rb, fcc Ac, α-Np and orthorhombic S₈.", "Our list of phases has no other structure of this formula, so none was compared.", "A partly filled 5f shell has several states in r²SCAN, and a calculation can end in one that is up to 0.1 eV per atom above the lowest, with another gap and another ranking of the magnetic orders.", "The moments on neptunium are the spins alone, without the orbital moment, which opposes the spin and is usually as large or larger. The real moments on neptunium, and their order, may be quite different, or they may vanish.", "Actinium and neptunium have no stable isotopes, so this crystal is radioactive.", "With spin–orbit coupling a gap in r²SCAN+rVV10 is usually too narrow, so it needn't be nearer the real one than the gap without.", "r²SCAN+rVV10 can choose the wrong magnetic order, or give one to a crystal that really has none."], "caution": "Some of these results are doubtful; see the notes after them.", "values": {"formation_energy_eV_per_atom": -2.1, "energy_above_hull_meV_per_atom": 44, "cohesive_energy_eV_per_atom": 5.0, "band_gap_eV": 1.34, "gap_is_direct": false, "least_direct_gap_eV": 1.55, "density_g_per_cm3": 4.73, "volume_Å3_per_atom": 33.53, "magnetic_order": "ferromagnetic", "kind_of_order_is_decided_in_this_method": false, "net_moment_μB_per_formula_unit": 3.0, "formation_energy_with_spin_orbit_eV_per_atom": -2.095, "band_gap_with_spin_orbit_eV": 1.21, "dimensions_of_bonding": 3, "is_polar": false, "nearest_neighbours_Å": {"Np–S": 2.74, "Ac–S": 2.97, "Rb–S": 3.37}, "neighbours": {"Rb": "6 S (2 at 3.37 and 4 at 3.38 Å) [RbS₆ octahedron, angles 72 to 108°]", "Ac": "6 S (2 at 2.97 and 4 at 3.01 Å) [AcS₆ octahedron, angles 77 to 103°]", "Np": "6 S at 2.74 Å [NpS₆ octahedron, angles 87 to 93°]", "S1": "3 Ac at 2.97 Å and 3 Rb at 3.37 Å", "S2": "1 Np at 2.74 Å, 2 Ac at 3.01 Å and 2 Rb at 3.38 Å"}, "lowest_mixture_of_other_formulas": [{"formula": "RbAcS2", "space_group": "R-3m", "share_of_atoms": 0.533, "formation_energy_eV_per_atom": -2.184, "structure_is_by_analogy": true}, {"formula": "Ac2NpS5", "space_group": "Pnma", "share_of_atoms": 0.267, "formation_energy_eV_per_atom": -2.372, "structure_is_from": "Alexandria"}, {"formula": "Rb2NpS3", "space_group": "C2/m", "share_of_atoms": 0.2, "formation_energy_eV_per_atom": -1.73, "structure_is_from": "Alexandria"}], "energy_above_that_mixture_meV_per_atom": 44}, "structure": {"cell": {"a": 8.684, "c": 23.098}, "sites": [["Rb", "9d", 0.5, 0, 0.5], ["Ac", "9e", 0.5, 0, 0], ["Np", "3a", 0, 0, 0], ["S", "6c", 0, 0, 0.2642], ["S", "18h", 0.1531, 0.8469, 0.0642]], "relaxed_in": "r²SCAN+rVV10", "before_relaxation": {"source": "a calculated one from the Alexandria database", "space_group": "R-3m", "cell": {"a": 8.748, "c": 23.403}, "sites": [["Rb", "9d", 0.5, 0, 0.5], ["Ac", "9e", 0.5, 0, 0], ["Np", "3a", 0, 0, 0], ["S", "6c", 0, 0, 0.2654], ["S", "18h", 0.1532, 0.8468, 0.0624]]}}, "notes_on_the_results": {"notes": ["Through its 6 S, Ac shares edges with 4 Ac and 2 Np. Through its 6 S, Np shares edges with 6 Ac. That count leaves out Rb.", "The magnetic order is undecided, since the lowest states are too close to rank with confidence.", "The band gap is indirect, from Γ to the zone-boundary point k = (0, 0.5, 1). Both edges of the gap belong to the majority spin. The least direct gap within one spin lies at the zone-boundary point k = (0, 0.5, 1). r²SCAN puts the filled 5f levels of neptunium too high and the empty ones too low, so the real gap may be much wider than r²SCAN's. Here k is in the reciprocal axes of the conventional cell."]}, "run_times": {"relaxation_and_ground_state": ["The learned potential PET-OMat, first guess at the structure, which DFT may not use (15 atoms): 9 s on 4 vCPUs (AMD EPYC).", "r²SCAN+rVV10 single point, 5 runs (15 atoms): from 28 s (25 k-points, light settings) to 79 s (25 k-points, spin-polarised) on 4 vCPUs, summing to 3.8 min.", "r²SCAN+rVV10 single point, 8 runs (spin-polarised): from 16 s (15 atoms, 4×4×4 k-mesh, light settings) to 2.5 min (60 atoms, 16 k-points, light settings) on 16 vCPUs, summing to 7.2 min.", "r²SCAN+rVV10 relaxation (15 atoms, 25 k-points, spin-polarised, 6 steps): 3.8 min on 16 vCPUs (AMD EPYC).", "r²SCAN+rVV10 single point with band energies, 4 runs (15 atoms, spin-polarised): from 29 s (98 k-points, bands at 22 k-points) to 51 s (98 k-points, bands at 47 k-points) on 16 vCPUs, summing to 2.9 min.", "r²SCAN+rVV10+SOC single point with band energies, 2 runs (15 atoms, 16 k-points): 2.5 min (bands at 11 k-points) and 6.7 min (with a search for the band edges over many further k-points) on 16 vCPUs.", "Together these used 6.4 vCPU-hours."]}}